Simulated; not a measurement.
{"step": "H in the O vacancy → the vacancy + H on a nearby anion, in a cell of charge +1", "site": "a vacancy of O", "place": "5.2 Å into the amorphous Al₂O₃ from interface 1, amorphous InGa₃Zn₂O₈ under amorphous Al₂O₃", "stack": "amorphous Al₂O₃ on amorphous InGa₃Zn₂O₈", "series": ["the reactions of one O vacancy (at O79, a vacancy of O) in a stack of amorphous Al₂O₃ on amorphous InGa₃Zn₂O₈, by the reagent", "the step H in the O vacancy → the vacancy + H on a nearby anion, in a cell of charge +1, at the O vacancy of amorphous Al₂O₃ in a stack of amorphous Al₂O₃ on amorphous InGa₃Zn₂O₈, by its depth at interface 1, amorphous InGa₃Zn₂O₈ under amorphous Al₂O₃", "H in the O vacancy → the vacancy + H on a nearby anion, in a cell of charge +1, at the vacancy that O79 leaves in a stack of amorphous Al₂O₃ on amorphous InGa₃Zn₂O₈, and in stacks made from the same glass, by the channel's share of In among In and Ga"], "model": "The clean cell has 270 atoms and is 11.0 × 11.0 Å in the plane. It repeats 14 Å of amorphous InGa₃Zn₂O₈ and 11 Å of amorphous Al₂O₃, with no vacuum. The periodic stack has 14 Å of amorphous InGa₃Zn₂O₈ and 11 Å of amorphous Al₂O₃, with two abrupt interfaces and no hydrogen. Both glasses were melted and quenched together, with walls to keep their cations from mixing, on the learned potential NEP89, and then annealed on the learned potential PET-MAD, while a restraint kept the layers from polarising along the normal. This one was chosen from 8 that r²SCAN relaxed, by their energies, gaps, built-in fields and odd coordinations. It was quenched as InGaZnO₄, and Ga then replaced half of the In, evenly in depth and on the sites with fewer neighbours. r²SCAN aged it by keeping whichever of 1022 local disturbances lowered it, and relaxed its atoms and its period at a fixed area. The glass rearranged on that replacement, with atoms moving by up to 2.2 Å, so a site may have other neighbours than in the InGaZnO₄ stack. It is one model of many possible local structures.", "method": "Plane-wave PAW DFT in our DFT code, with waves that fade out about a cutoff of 510 eV and end at 561, the one k-point (¼, ¼, ¼) and 0.01 eV of Gaussian smearing. A model of springs sketched routes for this step, with its possible partners and the sides from which they meet. A learned potential followed those, and proposed 3 routes. The meta-GGA r²SCAN took a single point at each one's top, and relaxed the ends of the lowest 1, with all atoms free in a fixed lattice. It ran a climbing-image nudged elastic band of five inner images on 1 of them. The screened hybrid HSE06 then relaxed that route's ends and band again. The values in the double range-separated hybrid HISS are single points on HSE06's structures. A charge's periodic images are removed by this study's own solution of Komsa and Pasquarello's model for layered dielectrics. A band edge is the bulk's in the same functional, lined up by the potential in its layer. Every functional's start, top and end were solved with a search for lower electronic states. This is one step at one site of one model, and another mechanism can be lower. The energies have no vibrations, tunnelling or temperature.", "known_errors": "Against 10 measured activation energies of H₂'s reaction with dangling bonds and of the H's loss, with zero-point terms, HSE06 was 0.35 eV off on average (16% of their size). That missed our marks, but beat predicting no change between like cases. The others' mean misses were: HISS 0.36 eV (17%), r²SCAN 0.39 eV (18%). At the Si and Ge of a channel, its barriers counted from H₂ in the gas were on average 0.33 eV too low (21%), and its energies to free an H atom 0.48 eV too high (18%). Some of the measured barriers count from H₂ dissolved in the oxide, which could move that first error by 0.1 eV (6%) either way. Those are all in Si, SiGe, SiC or SiO₂, and no other material's, passivant's or step's energy was checked. In 162 cases drawn at random, a wider search from another seed found a top over 0.1 eV lower in r²SCAN for 11, by up to 1.05 eV (65% of its barrier). In 124 cases, VASP's r²SCAN barrier on the same structures differed by 0.01 eV on average (0.9%).", "notes": ["The two paths differ in whether Al156–H271 changes, so some of the functionals' spread may come from that."], "conventions": "The reaction energy is the end's less the start's. Each is this route's own local minimum, with the reactants or the products side by side, and their lowest form can lie well under it. Atoms keep their numbers in the clean stack, but for added ones and the site's own H, which follow those, and z runs across the layers. Each near atom is given in one periodic image, so a bond may cross the cell's edge. An IAO charge is an atom's charge in our DFT code's intrinsic atomic orbitals. This thin cell's gap is wider than the bulk's, so it can hold a carrier on atoms that it would leave in a thick layer.", "bonds_in_HSE06": {"broken": ["Al154–H271", "Al156–O210", "Al156–H271"], "formed": ["O210–H271"]}, "barrier_eV": {"HSE06": 2.43, "HISS": 2.67, "r²SCAN": 2.49}, "reverse_barrier_eV": {"HSE06": 0.12, "HISS": 0.13, "r²SCAN": 0.05}, "reaction_energy_eV": {"HSE06": 2.31, "HISS": 2.54, "r²SCAN": 2.45}, "agreement_of_the_functionals": {"spread_of_the_barrier": "0.24 eV, or 10% of HSE06's barrier", "all_give_the_reaction_energy_one_sign": true}, "paths": {"HSE06": {"distance_along_it_angstrom": [0.0, 0.42, 0.94, 1.42, 1.96, 2.34, 2.72], "uncorrected_energy_eV": [0.0, 0.06, 0.52, 1.42, 2.43, 2.33, 2.31], "lengths_angstrom": {"Al154–H271": [1.64, 1.61, 1.57, 1.6, 1.86, 2.08, 2.18], "Al156–O210": [1.89, 1.91, 1.97, 2.11, 2.2, 2.33, 2.43], "Al156–H271": [1.82, 1.81, 1.75, 1.76, 1.86, 2.02, 2.12], "O210–H271": [2.47, 2.41, 2.13, 1.74, 1.17, 1.01, 0.99]}}, "r²SCAN": {"distance_along_it_angstrom": [0.0, 0.39, 0.88, 1.26, 1.72, 2.15, 2.65], "uncorrected_energy_eV": [0.0, 0.02, 0.3, 0.83, 1.85, 2.5, 2.45], "lengths_angstrom": {"Al154–H271": [1.64, 1.63, 1.58, 1.56, 1.65, 1.89, 2.12], "Al156–O210": [1.9, 1.91, 1.95, 2.04, 2.17, 2.24, 2.41], "Al156–H271": [1.81, 1.8, 1.76, 1.74, 1.77, 1.88, 2.07], "O210–H271": [2.47, 2.45, 2.24, 2.0, 1.59, 1.14, 1.01]}}}, "hydrogen's_vibrations_in_r²SCAN": {"moving_atoms_with_all_others_held": ["H271"], "harmonic_modes_per_cm": {"start": [833, 1191, 1857], "top": [154, 1256, 1527], "end": [949, 999, 2787]}, "note": "The top's unstable mode needs atoms that are held here, so it isn't among these, and the top's zero-point term keeps a mode too many.", "zero_point_energy_to_add_eV": {"barrier": {"H": -0.059, "D": -0.041}, "reverse_barrier": {"H": -0.111, "D": -0.079}, "reaction_energy": {"H": 0.053, "D": 0.037}}}, "rates": {"about": "Estimates as (kT/h) exp(−barrier/kT), with any zero-point term above, and with no entropy or tunnelling. They are for atoms that already lie as at that end, so the supply of a reactant isn't in them. A barrier under 0.15 eV has none, nor has a path with no top between its ends, or an end that is held or that lies over a dip. The isotope ratio is from the harmonic partition functions of the modes above. An error of 0.1 eV is a factor of 18 at 125 °C, and of 6 at 400 °C.", "forward at 125 °C": {"log10_per_second": {"HSE06": -17.1, "HISS": -20.1, "r²SCAN": -17.9}, "spread_in_decades": 3.0, "rate_over_that_with_D_for_every_moving_H": 1.3}, "forward at 400 °C": {"log10_per_second": {"HSE06": -4.6, "HISS": -6.4, "r²SCAN": -5.1}, "spread_in_decades": 1.8, "rate_over_that_with_D_for_every_moving_H": 1.1}}, "electrons_in_HSE06": {"gap of amorphous InGa₃Zn₂O₈, eV": 2.86, "start": {"iao_charges": {"H271": -0.26, "Al154": 1.26, "Al156": 1.24, "Al161": 1.36, "Al174": 1.34, "O210": -0.9}}, "top": {"iao_charges": {"H271": 0.2, "Al154": 0.92, "Al156": 1.12, "Al161": 1.35, "Al174": 1.3, "O210": -0.8}, "localised orbitals over the valence edge of amorphous InGa₃Zn₂O₈": [{"eV": 2.14, "spin": "both", "filling": 1.0, "largest_shares": {"H271": 0.23, "Al154": 0.19, "O210": 0.13, "Al156": 0.09}}]}, "end": {"iao_charges": {"H271": 0.34, "Al154": 0.85, "Al156": 1.04, "Al161": 1.34, "Al174": 1.29, "O210": -0.74}, "localised orbitals over the valence edge of amorphous InGa₃Zn₂O₈": [{"eV": 2.32, "spin": "both", "filling": 1.0, "largest_shares": {"Al154": 0.27, "Al156": 0.16, "H271": 0.11, "O196": 0.07}}]}}, "ends_in_HSE06": {"start": [{"atom": "H271", "bonds_angstrom": {"Al154": 1.639, "Al156": 1.823}, "bond_angles_degrees": [122.6]}, {"atom": "Al154", "bonds_angstrom": {"H271": 1.639, "O205": 1.758, "O215": 1.763, "O71": 1.848}, "bond_angles_degrees": [83.3, 98.7, 105.8, 105.9, 119.6, 145.1]}, {"atom": "Al156", "bonds_angstrom": {"O239": 1.787, "H271": 1.823, "O212": 1.835, "O196": 1.864, "O210": 1.894, "O228": 1.897}}, {"atom": "Al161", "bonds_angstrom": {"O217": 1.76, "O255": 1.807, "O71": 1.833, "O244": 1.836}, "bond_angles_degrees": [100.9, 101.4, 105.9, 108.7, 115.4, 123.7]}, {"atom": "Al174", "bonds_angstrom": {"O196": 1.731, "O270": 1.771, "O217": 1.773, "O98": 1.835}, "bond_angles_degrees": [88.9, 103.4, 108.4, 111.6, 113.1, 125.3]}, {"atom": "O210", "bonds_angstrom": {"Al182": 1.748, "Al171": 1.814, "Al156": 1.894}, "bond_angles_degrees": [98.7, 122.6, 137.5]}], "end": [{"atom": "H271", "bonds_angstrom": {"O210": 0.986}}, {"atom": "Al154", "bonds_angstrom": {"O205": 1.816, "O215": 1.839, "O71": 1.857}, "bond_angles_degrees": [91.7, 102.9, 124.7]}, {"atom": "Al156", "bonds_angstrom": {"O212": 1.767, "O239": 1.822, "O196": 1.869, "O228": 1.932}, "bond_angles_degrees": [80.8, 83.1, 95.9, 100.3, 101.0, 154.4]}, {"atom": "Al161", "bonds_angstrom": {"O217": 1.763, "O255": 1.819, "O71": 1.826, "O244": 1.841}, "bond_angles_degrees": [100.5, 101.6, 104.6, 106.6, 118.8, 123.0]}, {"atom": "Al174", "bonds_angstrom": {"O196": 1.735, "O217": 1.775, "O270": 1.803, "O98": 1.819}, "bond_angles_degrees": [86.6, 106.8, 108.3, 108.6, 117.3, 123.0]}, {"atom": "O210", "bonds_angstrom": {"H271": 0.986, "Al182": 1.821, "Al171": 1.916}, "bond_angles_degrees": [101.4, 107.6, 127.2]}]}, "near_atoms_in_HSE06_angstrom": {"start": {"H271": [-0.54, -0.33, 1.42], "O210": [0.83, 0.1, -0.6], "Al156": [1.25, -0.03, 1.24], "Al154": [-1.41, -1.16, 0.31], "O98": [-1.62, 1.34, -0.35], "O205": [-0.27, -2.27, -0.45], "O196": [0.68, 1.73, 1.5], "Al171": [1.4, -1.53, -1.13], "Al182": [0.38, 1.35, -1.73], "Al174": [-1.03, 1.89, 1.3], "O228": [2.02, -1.67, 0.67], "O215": [-2.58, -1.04, -1.01], "O62": [-0.86, 0.5, -2.73], "Al192": [-2.43, 0.63, -1.83], "O239": [2.9, 0.64, 1.1], "O134": [1.14, -1.13, -2.94], "O71": [-2.37, -1.71, 1.79], "O212": [1.41, -0.38, 3.04], "O217": [-2.26, 1.26, 2.4], "Al189": [2.47, 2.34, 1.44], "O113": [1.92, 2.16, -2.3], "O82": [3.54, -0.85, -1.37], "Al161": [-2.36, -0.38, 3.04], "Al176": [3.89, -0.79, 0.64], "O244": [-1.17, -0.29, 4.43]}, "top, those over 0.1 Å from the start": {"H271": [0.0, 0.0, 0.0], "O210": [0.87, 0.2, -0.75], "Al156": [1.21, -0.09, 1.41], "Al154": [-1.36, -1.21, 0.39], "O98": [-1.64, 1.43, -0.42], "Al182": [0.36, 1.44, -1.91], "O212": [1.41, -0.44, 3.14], "O113": [1.92, 2.21, -2.4]}, "end, those over 0.1 Å from the start": {"H271": [0.09, 0.28, -0.34], "O210": [0.89, 0.29, -0.92], "Al156": [1.14, -0.12, 1.47], "Al154": [-1.32, -1.19, 0.44], "O205": [-0.25, -2.25, -0.56], "Al182": [0.4, 1.5, -2.19], "O62": [-0.94, 0.49, -2.83], "O239": [2.78, 0.59, 1.13], "O212": [1.44, -0.46, 3.17], "O113": [1.98, 2.27, -2.47]}}, "run_times": ["r²SCAN relaxation in our DFT code (270 atoms): 85 s on 16 vCPUs (AMD EPYC).", "r²SCAN single point with a search for lower states in our DFT code, 4 runs (270 atoms): 137 to 243 s each on 16 vCPUs (AMD EPYC).", "sketches of the reaction's routes from a model of springs: 5 s on 2 vCPUs (AMD EPYC).", "searches for saddles and their ends with a learned potential, and not DFT (270 atoms): 61 s on one shared H100.", "r²SCAN single point in our DFT code, 3 runs (270 atoms): 58 to 62 s each on 16 vCPUs (AMD EPYC, Intel Xeon).", "r²SCAN relaxation of a reaction's end in our DFT code, 2 runs (270 atoms): 114 to 139 s each on 16 vCPUs (AMD EPYC).", "r²SCAN elastic band in our DFT code (270 atoms): 687 s on 16 vCPUs (AMD EPYC).", "HSE06 relaxation in our DFT code (270 atoms): 25 s on one H200.", "HSE06 single point with a search for lower states in our DFT code (270 atoms): 588 s on 32 vCPUs (AMD EPYC).", "HSE06 relaxation of a reaction's end in our DFT code, 2 runs (270 atoms): 17 to 21 s each on one H100.", "HSE06 elastic band in our DFT code (270 atoms): 101 s on one H200.", "HSE06 single point with a search for lower states in our DFT code, 2 runs (270 atoms): 38 to 39 s each on one H200.", "HSE06 single point with a search for lower states in our DFT code (270 atoms): 42 s on one H100.", "HISS single point with a search for lower states in our DFT code, 2 runs (270 atoms): 63 to 67 s each on one H200.", "HISS single point with a search for lower states in our DFT code (270 atoms): 559 s on 32 vCPUs (AMD EPYC).", "HISS single point with a search for lower states in our DFT code (270 atoms): 57 s on one H100.", "r²SCAN displacements of hydrogen in our DFT code, 3 runs (270 atoms): 195 to 288 s each on 16 vCPUs (AMD EPYC)."]}